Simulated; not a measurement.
{"series": "H as an interstitial, at charge +1, at the grain boundaries of Si (diamond)", "what_changes": "the boundary", "about": "These values are gathered from the members' own records, and the series may have further members that aren't given here. A pair of members is compared in the methods that have both. The methods disagree on it if two put it in opposite orders, each by more than any stated margin, and it's otherwise too close to tell if one is within that margin. Signs are counted likewise. A percentage is null where the mean size is within the margin. Agreement between methods doesn't show that they're right.", "quantities": [{"quantity": "segregation energy, in eV: the guest's lowest form at the boundary less its lowest in the bulk, so negative where it's bound", "methods_and_checks": ["r²SCAN relaxations, from a learned potential's search, with the other methods as single points on those structures, scaled to their own lattices. They're at 0 K, with one guest in a small periodic cell. DD-PBE0 is the dielectric-dependent hybrid, with 8.5% of exact exchange, from r²SCAN's ε∞ of the crystal. A guest is kept to its named sort of site, in the bulk too, though it may prefer another. In our tests on 11 cases in semiconductors, twice the area moved the lowest segregation energy by 0.02 eV on average (5% of the mean size, and at most 0.15 eV). Harder searches on other potentials found a form over 0.05 eV lower, in the bulk or at the boundary, in none of 20 random cases. Too few measurements could be compared to pass or fail our segregation energies in semiconductors. The mean error of r²SCAN was 0.62 eV for 3 enthalpies in polycrystalline Si (52% of their size, with all of ours too weakly bound). The median of three of our higher-energy boundaries stood for a polycrystal."], "members": [{"member": "Σ3 (111)[1-10] symmetric tilt boundary", "r²SCAN": -0.08, "HSE06": -0.07, "DD-PBE0": -0.08, "PBEsol": -0.08}, {"member": "Σ5 (210)[001] symmetric tilt boundary", "r²SCAN": -0.38, "HSE06": -0.36, "DD-PBE0": -0.35, "PBEsol": -0.35}, {"member": "Σ3 (112)[1-10] symmetric tilt boundary", "r²SCAN": -0.46, "HSE06": -0.41, "DD-PBE0": -0.4, "PBEsol": -0.39}], "agreement": {"margin": 0.05, "all methods": {"on_each_member's_sign": {"agree": 3, "disagree": 0}, "on_each_pair's_order": {"agree": 2, "disagree": 0, "too_close_to_tell": 1}}, "HSE06 against r²SCAN": {"on_each_member's_sign": {"agree": 3, "disagree": 0}, "on_each_pair's_order": {"agree": 2, "disagree": 0, "too_close_to_tell": 1}, "mean_difference": 0.0267, "mean_absolute_difference_as_percent_of_the_mean_size": 8.7, "mean_absolute_difference_in_changes_between_members_as_percent_of_their_mean_size": 10.5}, "DD-PBE0 against r²SCAN": {"on_each_member's_sign": {"agree": 3, "disagree": 0}, "on_each_pair's_order": {"agree": 2, "disagree": 0, "too_close_to_tell": 1}, "mean_difference": 0.03, "mean_absolute_difference_as_percent_of_the_mean_size": 9.8, "mean_absolute_difference_in_changes_between_members_as_percent_of_their_mean_size": 15.8}, "PBEsol against r²SCAN": {"on_each_member's_sign": {"agree": 3, "disagree": 0}, "on_each_pair's_order": {"agree": 2, "disagree": 0, "too_close_to_tell": 1}, "mean_difference": 0.0333, "mean_absolute_difference_as_percent_of_the_mean_size": 10.9, "mean_absolute_difference_in_changes_between_members_as_percent_of_their_mean_size": 18.4}}}]}